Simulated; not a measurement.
{"formula": "AlSbO4", "space_group": "Cmmm", "property": "band gap under pressure", "method": {"name": "r²SCAN, from cells of slightly less and more volume with the shape and atoms relaxed, at 0 K", "program": "dft", "known_error": "In our tests of r²SCAN on nine mostly stiff crystals without moments, the gap's dE/d ln V was on average 1.0 eV from the measured one and its dE/dP 7 meV per GPa, though a soft crystal's error per GPa can be many times that."}, "notes": ["The slopes leave out spin–orbit coupling, which can change them.", "The remaining notes are on the crystal's structure and ground state.", "The gap in r²SCAN is typically 20 to 30% too narrow, by our tests."], "values": {"gap_slope_with_pressure_meV_per_GPa": 43.9, "gap_slope_with_log_volume_eV": -9.68, "least_direct_gap_slope_with_log_volume_eV": -9.68, "hydrostatic_bulk_modulus_GPa": 220}, "structure": {"cell": {"a": 6.287, "b": 6.453, "c": 3.016}, "sites": [["Al", "2a", 0, 0, 0], ["Sb", "2c", 0.5, 0, 0.5], ["O", "4h", 0.1895, 0, 0.5], ["O", "4i", 0, 0.2984, 0]], "relaxed_in": "r²SCAN", "starting_structure": "a calculated one from the Materials Project"}, "ground_state": {"method": "r²SCAN", "program": "dft", "energy_above_hull_meV_per_atom": 8, "band_gap_eV": 2.7, "band_gap_with_spin_orbit_eV": 2.71, "magnetic_order": "none"}, "notes_on_the_results": {"notes": ["With 2% less and more volume (steps of 0.02 in ln V), and the shape and atoms relaxed, the pressure changes by +4.65 and −4.17 GPa, which is a bulk modulus of 220 GPa. Each 1% of volume changes a by 0.31%, b by 0.49% and c by 0.20%.", "The r²SCAN gap changes by +198 meV when squeezed and by −189 meV when stretched, so dE/d ln V is −9.68 eV and dE/dP is 43.9 meV per GPa.", "The gap stays direct, so the least direct gap has nearly the same slope.", "The remaining notes are on the crystal's structure and ground state.", "The crystal lies 8 meV per atom above another structure of this formula, one from OQMD in space group I4_1md."]}, "run_times": {"this_property": ["r²SCAN relaxation in a fixed cell, 6 runs (6 atoms, 576 k-points): from 8 s (1 step) to 17 s (3 steps) on 4 vCPUs (AMD EPYC), summing to 74 s.", "r²SCAN single point with band energies, 3 runs (6 atoms, 144 k-points, bands at 85 k-points): 5 s each on 4 vCPUs (AMD EPYC), summing to 15 s.", "Together these used 5.9 vCPU-minutes."]}}